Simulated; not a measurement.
{"series": "The I2 stacking fault on (0 0 0 1) in hcp Zr, by biaxial strain", "what_changes": "the biaxial strain", "about": "These values are gathered from the members' own records, and the series may have further members that aren't given here. A pair of members is compared in the methods that have both. The methods disagree on it if two put it in opposite orders, each by more than any stated margin, and it's otherwise too close to tell if one is within that margin. Signs are counted likewise. A percentage is null where the mean size is within the margin. Agreement between methods doesn't show that they're right.", "quantities": [{"quantity": "the fault's energy, in mJ/m²", "methods_and_checks": [{"for": ["−2% of biaxial strain", "+2% of biaxial strain"], "about": "r²SCAN relaxed a member in the DFT code, with plane waves and PAW, and any other functional is a single point on that structure, scaled to its own volume but for HSE06 and TASK. The strain lies in the fault's plane, and the crystal is free along the normal. Against measured intrinsic faults in eight fcc metals, three of them from compilations, the median error was 7% (11 mJ/m²) in r²SCAN, 9% in PBEsol and 21% in RPBE. Other stackings weren't checked, nor any hcp metal but Co. The effect of strain or of carriers hasn't been checked against measurements."}, {"for": ["none"], "about": "r²SCAN relaxed a member in the DFT code, with plane waves and PAW, and any other functional is a single point on that structure, scaled to its own volume but for HSE06 and TASK. Against measured intrinsic faults in eight fcc metals, three of them from compilations, the median error was 7% (11 mJ/m²) in r²SCAN, 9% in PBEsol and 21% in RPBE. Other stackings weren't checked, nor any hcp metal but Co."}], "members": [{"member": "−2% of biaxial strain", "r2SCAN": 268.0, "PBEsol": 190.0, "RPBE": 216.0, "LDA": 169.0}, {"member": "none", "r2SCAN": 286.0, "PBEsol": 207.0, "RPBE": 230.0, "LDA": 180.0}, {"member": "+2% of biaxial strain", "r2SCAN": 301.0, "PBEsol": 225.0, "RPBE": 245.0, "LDA": 200.0}], "agreement": {"margin": 2.0, "all methods": {"on_each_member's_sign": {"agree": 3, "disagree": 0}, "on_each_pair's_order": {"agree": 3, "disagree": 0}}, "PBEsol against r2SCAN": {"on_each_member's_sign": {"agree": 3, "disagree": 0}, "on_each_pair's_order": {"agree": 3, "disagree": 0}, "mean_difference": -77.7, "mean_absolute_difference_as_percent_of_the_mean_size": 27.3, "mean_absolute_difference_in_changes_between_members_as_percent_of_their_mean_size": 9.1}, "RPBE against r2SCAN": {"on_each_member's_sign": {"agree": 3, "disagree": 0}, "on_each_pair's_order": {"agree": 3, "disagree": 0}, "mean_difference": -54.7, "mean_absolute_difference_as_percent_of_the_mean_size": 19.2, "mean_absolute_difference_in_changes_between_members_as_percent_of_their_mean_size": 12.1}, "LDA against r2SCAN": {"on_each_member's_sign": {"agree": 3, "disagree": 0}, "on_each_pair's_order": {"agree": 3, "disagree": 0}, "mean_difference": -102.0, "mean_absolute_difference_as_percent_of_the_mean_size": 35.8, "mean_absolute_difference_in_changes_between_members_as_percent_of_their_mean_size": 21.2}}}]}